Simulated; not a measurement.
{"title": "SiHF leaving (*Si)SiH₂F, on Si(111), with one H on each top Si atom", "sort": "elimination of a divalent product", "process": "chemical etching, by neutral molecules or atoms in a vacuum, with no ions, light or solvent", "equation": "(*Si)SiH₂F → *SiH + SiHF(g)", "notation": "A star marks an atom that is bound to the rest of the solid, a dot a dangling bond, and (g) one molecule or atom in the gas.", "surface": "Si(111), with one H on each top Si atom. In place of one H, a further Si atom with H, H and F was bound to the surface.", "series": [{"series": "A surface atom hands back one end group and leaves with two (the surface: Si(111), with one H on each top Si atom; the site: 1; the atom's end groups: H₂F; the atom's bonds to the solid: 1; the added atom: Si)", "what_changes": "the group that moves", "here": "H"}, {"series": "A surface atom hands back one end group and leaves with two (the surface: Si(111), with one H on each top Si atom; the site: 1; the atom's bonds to the solid: 1; the added atom: Si; the group that moves: H)", "what_changes": "the atom's end groups", "here": "H₂F"}], "method": {"slab": "The slab was cut from the bulk crystal, with 3 bilayers and an H-capped back. The lowest bilayer and its H are held. For this record DFT relaxed all but the 27 held atoms of the slab's 75 (Si₅₅H₁₉F), in a periodic cell of 11.53 by 11.53 Å at 120° (1.15 nm²) that is 25 Å high.", "dft": "Plane-wave PAW DFT, with a cutoff of 570 eV (around which the plane waves fade out), a 2×2 mesh of k-points shifted from Γ by 0.5 and 0.5 of a step, Gaussian smearing of 0.01 eV and a dipole correction. Each gas is one molecule in a box, at the same cutoff. Structures were converged on r²SCAN+rVV10's own forces, to 0.03 eV/Å unless a doubt says otherwise, by our optimiser, in which a learned potential only chooses the next point. Each energy is then a single point with a search for lower electronic states, magnetic ones included. The values in HSE06-D3(BJ), rev-vdW-DF2, RPBE and ωB97M-V are such single points on r²SCAN+rVV10's structures, and not those methods' own minima or saddles. RPBE has no dispersion term, so can put a state that dispersion binds, as it does a large adsorbed molecule, far too high.", "search": "Paths were searched with the potential PET-MAD (PET-MAD-S 1.6, learned from r²SCAN without spin), with D3(BJ) added. From 2 choices of reacting atoms it relaxed 106 poses with the bonds half made, tried to climb from 17 of them to saddles, and drove the bonds from 10 other starts, and found 25 paths, repeats included. 4 of the lowest paths were then tried in DFT. The record gives the lowest, preferring those without side reactions. Each saddle has a negative curvature in DFT, and was followed down on both sides. A lower path, or another reaction altogether, may exist. Beside those counts, a second search from 28 new starts, with another learned potential, offered DFT two further paths. The path that is given came from it. The lowest product was also sought by a second search, from new starts.", "clusters": "A value “on a cluster” is the slab's in ωB97M-V, plus the named method's less ωB97M-V's on H11FSi5, which is cut from each structure around the reacting atoms, with H on its 9 cut bonds. A gas is its own cluster. Those runs are the DFT code's, all-electron and scalar-relativistic, with the functionals in x2c-TZVPPall with added diffuse functions, and with no counterpoise correction. CCSD(T) is on restricted Hartree–Fock orbitals, with a frozen core and frozen natural orbitals, in x2c-TZVPPall, and MP2 adds the step to x2c-QZVPPall with diffuse functions, without extrapolating. Whatever the cluster leaves out, such as most of a molecule's binding by dispersion, stays the hybrid's. As a test of the cut, the change from r²SCAN+rVV10 to ωB97M-V in the reaction energy differs by 0.03 eV between cluster and slab, or 1% of that value.", "zero_point_terms": "They are harmonic, from the vibrations of 8 atoms at and around the reacting bonds, with all the others held.", "warnings": "The optimiser's points go through the program's interface for dynamics, which can warn of a trajectory's energy whenever the search jumps to an unrelated structure. A real change of electronic state at a given structure shows against its single point, and is then listed as a doubt."}, "known_errors": ["Against seven measured activation energies of eliminations from silanes, halodisilanes and germanes in the gas, r²SCAN+rVV10 with zero-point terms was off by 0.18 eV on average (8%), and missed our mark on the changes between like reactions (0.28 eV off, or about 100% of their mean size). On those molecules ωB97M-V (7%) and CCSD(T) (5%) met our marks. Taking SiF₂, SiCl₂, GeCl₂ or GeBr₂ out of a whole dimer on a perfect (100) terrace needed about twice the energy that their measured desorption temperatures imply (2.1 eV or 93% more, for an assumed prefactor of 10¹⁴ per second), which missed our mark, so a real face probably loses them by another route.", "In a random 44 steps with a whole barrier, a harder search from another seed moved that by a mean 0.04 eV (3%), and lowered no highest saddle by over 0.05 eV, but in two it found only a barrier 0.3 or 0.5 eV (5 or 48%) higher. Of eight with a partial or stray path, it lowered one by 1.05 eV (75% of those barriers' mean). Of 11 with no barrier, it gave a saddle in one. ", "Energies are electronic ones, extrapolated to no smearing, with no zero-point, thermal or entropy terms and no spin–orbit coupling. They hold for this slab and coverage, and the slab's size wasn't varied for this case."], "doubts": ["Some of these results are doubtful; see the notes after them."], "reacting_bonds": {"mechanism_searched": "The reacting Si atom hands H to the Si atom below it, and leaves.", "site_and_mechanism": "directly", "bonds_to_form": ["Si46–H74"], "bonds_to_break": ["Si72–H74", "Si72–Si46"]}, "outcome": "Two saddles were found on the path. After that the new bonds are made, but what leaves had to be dragged off, and fell back when it was let go, so the path's end is no minimum. The path's end lies 0.35 eV above saddle 2, so the whole step needs more than its barrier. The step's largest rise is from the surface before the step to the products apart.", "values": [{"quantity": "barrier, for a part of the step", "definition": "The energy of saddle 2 less that of the surface before the step. It's the path's largest rise from a minimum to a later saddle. Each method takes its own largest such value, among the sound states that it calculated, so in CCSD(T) on a cluster and ωB97M-V it's from the surface before the step to saddle 1.", "eV": {"r²SCAN+rVV10": 2.05, "CCSD(T) on a cluster": 2.07, "HSE06-D3(BJ)": 2.03, "rev-vdW-DF2": 1.82, "RPBE": 1.88, "ωB97M-V": 1.99}, "agreement": "The slab's 4 methods with dispersion span 0.23 eV, or 11% of r²SCAN+rVV10's value.", "zero_point_term_to_add_eV": {"r²SCAN+rVV10": -0.09}}, {"quantity": "largest rise", "definition": "Each method's own largest rise from one state to a later one, between the reactants and the products, among the states that it calculated. In r²SCAN+rVV10 it's from the surface before the step to the products apart.", "eV": {"r²SCAN+rVV10": 2.55, "CCSD(T) on a cluster": 2.32, "HSE06-D3(BJ)": 2.59, "rev-vdW-DF2": 2.25, "RPBE": 1.92, "ωB97M-V": 2.22}, "agreement": "The slab's 4 methods with dispersion span 0.37 eV, or 15% of r²SCAN+rVV10's value.", "zero_point_term_to_add_eV": {"r²SCAN+rVV10": -0.12}}, {"quantity": "reaction energy", "definition": "The energy of the products apart less that of the surface before the step. It's negative where the step releases energy. The surface after was relaxed from this path's end, and may not be in its lowest form.", "eV": {"r²SCAN+rVV10": 2.55, "CCSD(T) on a cluster": 2.32, "HSE06-D3(BJ)": 2.59, "rev-vdW-DF2": 2.25, "RPBE": 1.92, "ωB97M-V": 2.22}, "agreement": "The slab's 4 methods with dispersion agree on the sign, and span 0.37 eV, or 15% of r²SCAN+rVV10's value. RPBE, without dispersion, has the same sign as r²SCAN+rVV10.", "zero_point_term_to_add_eV": {"r²SCAN+rVV10": -0.12}}], "notes": ["Where two minima follow each other on the path, the saddle between them wasn't located. They can differ in conformation or in bonding.", "A separate search over sites and conformers found no product of this equation alone that lies more than 0.05 eV below this path's.", "No rate is given, since the barrier or the vibrations that were calculated don't support one."], "states": {"about": "All of these are r²SCAN+rVV10's, unless a key names another method. An atom's number is its place in the cell, and a bonded neighbour is any atom within about 1.3 times the sum of the covalent radii, which at a saddle can be a mere contact. Energies count from the surface before the step, with any arriving gas far away. An imaginary wavenumber is from DFT's curvature along a direction that the optimiser's model gave, so its size is a lower limit. Stiff vibrations are the harmonic ones above 1300 cm⁻¹, of the atoms around the reacting bonds alone. Bader's charges are left out where their basins were doubtful, and on a slab with covalent bonds between like atoms, where their signs can mislead. Löwdin's are on another scale, and are too positive by the electrons that their orbitals miss, as their mean shows. A slab's gap and edges are those of the whole thin slab at its k-points, surface states and underside included, so they aren't the material's own. Those points omit Γ, so they can overstate even the slab's gap, and serve only to compare states. Where a molecule has no bound empty level, its LUMO is a state of its box. The dipole is the whole cell's, and is positive where its positive end is on top.", "in_order": [{"state": "the surface before the step", "is": "a minimum", "energy_eV": 0.0, "lengths_Å": {"Si46–H74": 3.2, "Si72–H74": 1.48, "Si72–Si46": 2.34}, "stiff_vibrations_per_cm": [2206, 2215], "bonded_neighbours_Å": {"Si46": "Si72 2.34, Si45 2.35, Si37 2.35, Si43 2.35", "Si72": "H74 1.48, H73 1.48, F75 1.61, Si46 2.34", "H74": "Si72 1.48"}, "loewdin_charges_e": {"Si46": -0.03, "Si72": 0.94, "H74": -0.09, "mean of all atoms": 0.04}, "gap_eV": {"r²SCAN+rVV10": 1.42, "HSE06-D3(BJ)": 1.85}, "band_edges_from_the_vacuum_eV": {"r²SCAN+rVV10": {"highest_filled": -5.16, "lowest_empty": -3.74}, "HSE06-D3(BJ)": {"highest_filled": -5.41, "lowest_empty": -3.56}}, "dipole_e_Å": -0.07}, {"state": "the path's start", "is": "a minimum", "energy_eV": 0.0, "lengths_Å": {"Si46–H74": 3.21, "Si72–H74": 1.49, "Si72–Si46": 2.34}}, {"state": "saddle 1", "is": "a saddle", "energy_eV": 1.9, "lengths_Å": {"Si46–H74": 1.74, "Si72–H74": 1.69, "Si72–Si46": 2.37}, "angles_deg": {"Si72–H74–Si46": 87, "Si72–Si46–H74": 45}, "imaginary_wavenumber_per_cm": 249, "stiff_vibrations_per_cm": [1459, 2136], "bonded_neighbours_Å": {"Si46": "H74 1.74, Si43 2.35, Si37 2.36, Si72 2.37, Si45 2.37", "Si72": "H73 1.50, H74 1.69, F75 1.61, Si46 2.37", "H74": "Si72 1.69, Si46 1.74"}, "loewdin_charges_e": {"Si46": 0.17, "Si72": 0.67, "H74": -0.02, "mean of all atoms": 0.04}, "gap_eV": {"r²SCAN+rVV10": 1.4, "HSE06-D3(BJ)": 1.82}, "dipole_e_Å": -0.13}, {"state": "intermediate 1", "is": "a minimum", "energy_eV": 1.87, "lengths_Å": {"Si46–H74": 1.61, "Si72–H74": 1.79, "Si72–Si46": 2.5}}, {"state": "saddle 2", "is": "a saddle", "energy_eV": 2.05, "lengths_Å": {"Si46–H74": 1.54, "Si72–H74": 1.82, "Si72–Si46": 3.2}, "angles_deg": {"Si72–H74–Si46": 144, "Si72–Si46–H74": 20}, "imaginary_wavenumber_per_cm": 84, "stiff_vibrations_per_cm": [1928, 1954], "bonded_neighbours_Å": {"Si46": "H74 1.54, Si43 2.34, Si37 2.34, Si45 2.34", "Si72": "H73 1.54, H74 1.82, F75 1.64", "H74": "Si46 1.54, Si72 1.82"}, "loewdin_charges_e": {"Si46": 0.25, "Si72": 0.58, "H74": -0.09, "mean of all atoms": 0.04}, "gap_eV": {"r²SCAN+rVV10": 1.42, "HSE06-D3(BJ)": 1.84}, "dipole_e_Å": -0.23}, {"state": "intermediate 2", "is": "a minimum", "energy_eV": 1.91, "lengths_Å": {"Si46–H74": 1.63, "Si72–H74": 1.69, "Si72–Si46": 2.99}}, {"state": "the path's end", "is": "no minimum, but the point to which the atoms were dragged", "energy_eV": 2.4, "lengths_Å": {"Si46–H74": 1.51, "Si72–H74": 2.95, "Si72–Si46": 4.44}}, {"state": "the surface after the step", "is": "a minimum", "lengths_Å": {"Si46–H74": 1.5}, "stiff_vibrations_per_cm": [2146], "bonded_neighbours_Å": {"Si46": "H74 1.50, Si37 2.35, Si45 2.35, Si43 2.35", "H74": "Si46 1.50"}, "loewdin_charges_e": {"Si46": 0.15, "H74": -0.05, "mean of all atoms": 0.04}, "gap_eV": {"r²SCAN+rVV10": 1.42, "HSE06-D3(BJ)": 1.85}, "band_edges_from_the_vacuum_eV": {"r²SCAN+rVV10": {"highest_filled": -5.04, "lowest_empty": -3.62}, "HSE06-D3(BJ)": {"highest_filled": -5.27, "lowest_empty": -3.43}}, "dipole_e_Å": 0.0}, {"state": "the leaving gas", "is": "a molecule of SiHF", "stiff_vibrations_per_cm": [1951], "bonded_neighbours_Å": {"Si72": "H73 1.54, F75 1.61"}, "loewdin_charges_e": {"Si72": 0.74, "mean of all atoms": 0.06}, "homo_lumo_gap_eV": {"r²SCAN+rVV10": 2.68, "HSE06-D3(BJ)": 3.53}}]}, "structures": {"about": "Positions in Å of the reacting groups and the atoms that hold them, with the vacuum along +z. The minima and saddles are r²SCAN+rVV10's. The slab is periodic in its plane, so two bonded atoms may be printed a cell apart.", "the path's start": "Si37 5.77 5.55 13.77; Si43 1.92 5.55 13.77; Si45 3.84 2.21 13.77; Si46 3.84 4.44 14.52; Si72 3.86 4.42 16.86; H73 3.79 5.80 17.42; H74 2.75 3.61 17.42; F75 5.24 3.76 17.36", "saddle 1": "Si37 5.78 5.56 13.77; Si43 1.89 5.57 13.79; Si45 3.84 2.23 13.75; Si46 3.83 4.47 14.52; Si72 3.82 5.23 16.77; H73 2.63 4.84 17.60; H74 3.46 3.73 16.06; F75 5.11 4.76 17.62", "saddle 2": "Si37 5.79 5.56 13.79; Si43 1.90 5.56 13.74; Si45 3.85 2.19 13.79; Si46 3.83 4.45 14.42; Si72 4.66 4.56 17.51; H73 3.44 3.73 17.95; H74 3.71 4.54 15.96; F75 5.63 3.31 17.09", "the surface after the step": "Si37 5.77 5.55 13.77; Si43 1.92 5.55 13.77; Si45 3.84 2.22 13.77; Si46 3.85 4.44 14.53; H74 3.85 4.44 16.02"}, "notes_on_the_results": {"doubts": ["At saddle 2 none of the step's own bonds is clearly forming or breaking: each is either well beyond a bond's length or little changed by the unstable mode, in which H73 moves most. So it's either a very loose saddle or that of another motion on the way, such as a group's turning. Values that rest on it are this path's, and a better path may lie lower."]}, "run_times": ["relaxations with the learned potential PET-MAD and D3(BJ) (75 atoms): 47 s on 8 vCPUs (Intel Xeon).", "r²SCAN+rVV10 relaxation, with the learned potential PET-MAD choosing the steps, 7 runs (72 to 75 atoms): 30 to 63 s each on 16 vCPUs (AMD EPYC, Intel Xeon).", "r²SCAN+rVV10 single point, with a search for lower electronic states, 13 runs (72 to 75 atoms): 48 to 465 s each on 16 vCPUs (AMD EPYC, Intel Xeon).", "search for the step's paths with the learned potential PET-MAD and D3(BJ) (75 atoms): 1,586 s on 16 vCPUs (AMD EPYC).", "starts for a second search with the learned potential PET-MAD and D3(BJ) (75 atoms): 169 s on 8 vCPUs (Intel Xeon).", "searches for saddles and their ends with a learned potential, and not DFT (75 atoms): 47 s on one shared H100.", "single points on a second search's paths with the learned potential PET-MAD and D3(BJ) (75 atoms): 26 s on 4 vCPUs (Intel Xeon).", "r²SCAN+rVV10 search for saddles and their ends in the DFT code, with the learned potential PET-MAD choosing the steps (75 atoms): 1,357 s on 16 vCPUs (AMD EPYC).", "search for the lowest product with the learned potential PET-MAD and D3(BJ) (75 atoms): 92 s on 16 vCPUs (Intel Xeon).", "first guesses at the step's saddles with the learned potential PET-MAD and D3(BJ) (75 atoms): 267 s on 16 vCPUs (AMD EPYC).", "relaxations with a learned potential, and not DFT (72 atoms): 6 s on one shared H100.", "checks of the proposed structures with the learned potential PET-MAD and D3(BJ) (75 atoms): 21 s on 8 vCPUs (AMD EPYC).", "r²SCAN+rVV10 relaxation of a molecule in the DFT code, with the learned potential PET-MAD choosing the steps (3 atoms): 65 s on 8 vCPUs (Intel Xeon).", "r²SCAN+rVV10 single point of a molecule in the DFT code, with a search for lower electronic states (3 atoms): 135 s on 8 vCPUs (Intel Xeon).", "rev-vdW-DF2 single point of a molecule in the DFT code, with a search for lower electronic states (3 atoms): 56 s on 8 vCPUs (Intel Xeon).", "RPBE single point of a molecule in the DFT code, with a search for lower electronic states (3 atoms): 26 s on 8 vCPUs (Intel Xeon).", "HSE06-D3(BJ) single point of a molecule in the DFT code, with a search for lower electronic states (3 atoms): 25 s on 8 vCPUs (AMD EPYC 9755).", "ωB97M-V single point of a molecule in the DFT code, with a search for lower electronic states (3 atoms): 89 s on 8 vCPUs (AMD EPYC 9755).", "rev-vdW-DF2 single point, with a search for lower electronic states (75 atoms): 47 s on 16 vCPUs (AMD EPYC).", "RPBE single point, with a search for lower electronic states (75 atoms): 59 s on 16 vCPUs (Intel Xeon).", "HSE06-D3(BJ) single point, with a search for lower electronic states (75 atoms): 13 s on one H200.", "ωB97M-V single point, with a search for lower electronic states (75 atoms): 38 s on one H200.", "rev-vdW-DF2 single points on 3 structures in the DFT code, with a search for lower electronic states (75 atoms): 180 s on 16 vCPUs (Intel Xeon).", "RPBE single points on 3 structures in the DFT code, with a search for lower electronic states (75 atoms): 122 s on 16 vCPUs (Intel Xeon).", "HSE06-D3(BJ) single points on 3 structures in the DFT code, with a search for lower electronic states (75 atoms): 2,111 s on 16 vCPUs (AMD EPYC 9755).", "ωB97M-V single points on 3 structures in the DFT code, with a search for lower electronic states (75 atoms): 9,589 s on 16 vCPUs (Intel Xeon).", "r²SCAN+rVV10 force constants by finite differences in the DFT code, 4 runs (72 to 75 atoms): 188 to 620 s each on 16 vCPUs (AMD EPYC, Intel Xeon).", "r²SCAN+rVV10 force constants by finite differences in the DFT code (3 atoms): 125 s on 8 vCPUs (Intel Xeon).", "single points of a molecule or a capped cluster in HSE06-D3(BJ), ωB97M-V, r²SCAN+rVV10, in a triple-zeta basis, in the DFT code, 5 runs (3 to 17 atoms): 4 to 26 s each on 8 vCPUs (AMD EPYC, Intel Xeon).", "CCSD(T) of a molecule or a capped cluster in a triple-zeta basis, with MP2 in a quadruple-zeta one, in the DFT code, 3 runs (17 atoms): 49 to 111 s each on 16 vCPUs (AMD EPYC, Intel Xeon).", "CCSD(T) of a molecule or a capped cluster in a triple-zeta basis, with MP2 in a quadruple-zeta one, in the DFT code, 2 runs (3 to 14 atoms): 8 to 52 s each on 8 vCPUs (Intel Xeon)."]}